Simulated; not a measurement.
{"formula": "SrCaGaGeN", "space_group": "P2_1/m", "property": "lattice thermal conductivity", "of": {"temperature_K": 600}, "method": {"name": "the phonons' Boltzmann equation with three-phonon, four-phonon and isotope scattering, and wave-like tunnelling between branches, on forces from r²SCAN", "program": "The DFT code, phono3py 4.13 and FourPhonon 1.3, with our own scripts for the force constants", "known_error": "In our test of r²SCAN near 300 K on 7 crystals with such strongly damped phonons, it was typically a factor of 1.4 from the measured value, and mostly too low."}, "notes": ["The crystal is taken as perfectly ordered, and any mixing of its elements on one kind of site, as in a solid solution, would usually lower the conductivity, and greatly if their masses differ widely.", "The conductivity is a mean over directions, for the perfect lattice as it is at 0 K, whether or not that survives to this temperature.", "The force constants were fitted to the forces in 142 randomly displaced supercells, without the long-range forces of Born charges, for which the crystal's gap in r²SCAN is too narrow.", "The strongest bonds set the cubic forces' share, which says little of a loosely held atom.", "The carriers' medians are weighted by the heat that each mode carries, and that of the free path needn't be the product of the other two. These medians follow whichever modes still carry the heat, so more scattering can raise them.", "Branches are counted from the lowest at each wavevector.", "The phonons' mesh has 945 wavevectors, and a listed mode's share of the heat is that of all its equivalent wavevectors together. The modes nearest Γ also stand for the longer waves that the mesh misses, so their shares, and those of the lowest frequencies, depend on the mesh.", "Tunnelling between branches is in the conductivity, and is left out of the shares of the heat and of the medians.", "Wavevectors q are in the reciprocal axes of the conventional cell."], "caution": "Some of these results are doubtful; see the notes after them.", "values": {"conductivity_W_per_m_K": 1.9, "conductivity_by_axis_W_per_m_K": {"a": 1.8, "b": 2.4, "c": 1.2}, "principal_conductivities_W_per_m_K": [1.2, 1.9, 2.4], "isotopically_pure_conductivity_W_per_m_K": 1.9, "conductivity_in_100_nm_grains_W_per_m_K": 1.5, "conductivity_by_axis_within_one_100_nm_grain_W_per_m_K": {"a": 1.4, "b": 2.0, "c": 0.93}, "frequency_below_which_heat_is_carried_in_100_nm_grains_cm-1": {"50%": 60, "90%": 122}, "percent_of_heat_by_the_lowest_three_branches_in_100_nm_grains": 68, "lattice_thermal_diffusivity_mm2_per_s": 1.0, "isochoric_heat_capacity_MJ_per_m3_K": 1.85, "heat_carriers": {"median_free_path_nm": 17, "median_speed_km_per_s": 2.6, "median_lifetime_ps": 5.4, "percent_of_heat_capacity_that_carries_half_the_heat": 0.94}, "frequency_below_which_heat_is_carried_cm-1": {"50%": 54, "90%": 110}, "percent_of_heat_by_frequency_cm-1": {"0 to 20": 8, "20 to 40": 25, "40 to 60": 25, "60 to 80": 20, "80 to 100": 9, "100 to 120": 4, "120 to 140": 3, "140 to 160": 1, "over 160": 5}, "percent_of_heat_by_branch": {"1": 22, "2": 26, "3": 26, "4": 7, "5": 5, "6": 2, "7 to 30": 12}, "modes_that_carry_the_most_heat": [{"branch": 3, "at": "q = (0, 1/15, 0)", "equivalent_wavevectors": 2, "frequency_cm-1": 31, "speed_km_per_s": 5.5, "lifetime_ps": 18, "percent_of_heat": 2.4}, {"branch": 1, "at": "q = (1/9, 0, 0)", "equivalent_wavevectors": 2, "frequency_cm-1": 17, "speed_km_per_s": 2.9, "lifetime_ps": 59, "percent_of_heat": 2.1}, {"branch": 3, "at": "q = (1/9, 0, −1/7)", "equivalent_wavevectors": 2, "frequency_cm-1": 32, "speed_km_per_s": 4.8, "lifetime_ps": 20, "percent_of_heat": 2.1}, {"branch": 3, "at": "q = (1/9, 0, 0)", "equivalent_wavevectors": 2, "frequency_cm-1": 31, "speed_km_per_s": 5.2, "lifetime_ps": 17, "percent_of_heat": 2.0}, {"branch": 3, "at": "q = (0, 0, 1/7)", "equivalent_wavevectors": 2, "frequency_cm-1": 26, "speed_km_per_s": 4.6, "lifetime_ps": 21, "percent_of_heat": 2.0}, {"branch": 2, "at": "q = (0, 1/15, 1/7)", "equivalent_wavevectors": 4, "frequency_cm-1": 25, "speed_km_per_s": 3.0, "lifetime_ps": 28, "percent_of_heat": 1.9}, {"branch": 3, "at": "q = (1/9, 1/15, 0)", "equivalent_wavevectors": 4, "frequency_cm-1": 42, "speed_km_per_s": 5.1, "lifetime_ps": 9.8, "percent_of_heat": 1.9}, {"branch": 1, "at": "q = (0, 0, 1/7)", "equivalent_wavevectors": 2, "frequency_cm-1": 16, "speed_km_per_s": 2.8, "lifetime_ps": 48, "percent_of_heat": 1.7}], "heat_capacity_weighted_anharmonic_linewidth_percent_of_frequency": 4.8, "cubic_forces_at_classical_thermal_displacements_percent_of_harmonic": 26, "four_phonon_percent_of_heat_carrying_phonons_scattering": 12, "tunnelling_percent_of_conductivity": 10}, "structure": {"cell": {"a": 6.769, "b": 3.995, "c": 8.494, "beta": 108.36}, "sites": [["Sr", "2e", 0.1914, 0.25, 0.3765], ["Ca", "2e", 0.1876, 0.25, 0.9669], ["Ga", "2e", 0.5345, 0.25, 0.7734], ["Ge", "2e", 0.6795, 0.25, 0.2882], ["N", "2e", 0.8276, 0.25, 0.8421]], "relaxed_in": "r²SCAN", "starting_structure": "a calculated one from the Open Quantum Materials Database"}, "ground_state": {"method": "r²SCAN", "program": "dft", "energy_above_hull_meV_per_atom": 0, "magnetic_order": "none"}, "notes_on_the_results": {"notes": ["The direction of the lowest principal value lies 8° from c.", "The conductivity would be 15% higher without four-phonon scattering, and 1% lower in the relaxation-time approximation.", "Our own correction for the longest sound waves, which phono3py's mesh samples poorly, gives 11% of the conductivity.", "The grains' walls are taken to scatter every phonon. The conductivity in grains includes 0.19 W/(m K) of tunnelling, which was calculated again with the walls' scattering added to the modes' widths. The values by axis within one grain include tunnelling.", "Tunnelling isn't calculated again for the mean values without four-phonon scattering and with one isotope of each element, but is held at 0.19 W/(m K).", "By the fitted force constants, the lowest optical mode at Γ is 69 cm⁻¹, with 43% of its kinetic energy on Ga, 35% on Sr and 16% on Ge; and the lowest mode of the waves that double the cell, at q = (1/2, 0, 1/2), is 47 cm⁻¹, moving the atoms mostly along b, with 37% of its kinetic energy on Sr, 26% on Ga, 22% on Ge and 11% on Ca. A mode can be low because its atoms are heavy, so these shares needn't show which atom is held most loosely.", "At 600 K its phonons are strongly damped. Heat then also shifts their frequencies, which is left out, and can change the value by a third or more.", "A separate calculation of its harmonic spectrum, by frozen waves, found no imaginary mode at its own wavevectors.", "The remaining notes are on the crystal's structure and ground state.", "In r²SCAN, a gap as narrow as this crystal's is often half the real one, or less."]}, "run_times": {"this_property": ["Drawing of randomly displaced supercells: 2 s on 4 vCPUs (AMD EPYC).", "r²SCAN single point, 146 runs: from 12 s (40 atoms, 18 k-points) to 52 s (50 atoms, 40 k-points) on 16 vCPUs (AMD EPYC), summing to 59 min.", "phono3py and FourPhonon, phonon Boltzmann transport with three-phonon scattering and randomly sampled four-phonon processes, after a fit of force constants to given forces (10 atoms, 945 three-phonon q-points): 5.7 min on 16 vCPUs (AMD EPYC).", "Together these used 17 vCPU-hours."]}}